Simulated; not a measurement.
{"formula": "Zn2GeTe4", "space_group": "I-42m", "property": "relaxed structure and formation energy", "method": {"name": "r²SCAN+rVV10", "program": "dft", "known_error": "On compounds with a large volume per atom in our tests, it missed measured formation enthalpies by 0.06 eV per atom and volumes by 1.7% on average. Its competing phases and elements may have used any of our builds. Put on one zero, their energies agreed within 0.13 meV per atom in nine of ten, but about one magnetic run in fifty ended in another state."}, "notes": ["A learned potential took the relaxation's first steps, and DFT finished it. No distortion of lower symmetry was looked for, except any that an order of spins or orbitals brings, so the crystal may be unstable against one.", "The values with spin–orbit coupling rest on a further run, with no atom moved. All the others leave it out.", "The hull is built from a list of measured and predicted phases of these elements, in the same method. Most of those were relaxed by a learned potential and then loosely by DFT, which in a few left the potential's cell as it was.", "The formation energy is relative to hcp Zn, diamond Ge and trigonal Te.", "Our list of phases has no other structure of this formula, so none was compared.", "Without spin–orbit coupling, a narrow gap in r²SCAN+rVV10 of a compound of Sb, Te, Hg or Tl can be too wide as well as too narrow.", "With spin–orbit coupling a gap in r²SCAN+rVV10 is usually too narrow, so it needn't be nearer the real one than the gap without."], "values": {"formation_energy_eV_per_atom": -0.308, "energy_above_hull_meV_per_atom": 17, "cohesive_energy_eV_per_atom": 2.8, "band_gap_eV": 0.71, "gap_is_direct": false, "least_direct_gap_eV": 1.18, "density_g_per_cm3": 5.6, "volume_Å3_per_atom": 30.21, "magnetic_order": "none", "formation_energy_with_spin_orbit_eV_per_atom": -0.302, "band_gap_with_spin_orbit_eV": 0.48, "least_direct_gap_with_spin_orbit_eV": 0.92, "dimensions_of_bonding": 3, "is_polar": false, "nearest_neighbours_Å": {"Ge–Te": 2.61, "Zn–Te": 2.63}, "neighbours": {"Zn": "4 Te at 2.63 Å [ZnTe₄ tetrahedron]", "Ge": "4 Te at 2.61 Å [GeTe₄ tetrahedron, angles 106 to 118°]", "Te": "1 Ge at 2.61 Å and 2 Zn at 2.63 Å"}, "lowest_mixture_of_other_formulas": [{"formula": "ZnTe", "space_group": "F-43m", "share_of_atoms": 0.571, "formation_energy_eV_per_atom": -0.534, "structure_is_from": "the Materials Project"}, {"formula": "GeTe", "space_group": "R-3m", "share_of_atoms": 0.286, "formation_energy_eV_per_atom": -0.069, "structure_is_from": "Alexandria"}, {"formula": "Te", "share_of_atoms": 0.143}], "energy_above_that_mixture_meV_per_atom": 17}, "structure": {"cell": {"a": 6.056, "c": 11.534}, "sites": [["Zn", "4d", 0, 0.5, 0.25], ["Ge", "2a", 0, 0, 0], ["Te", "8i", 0.2398, 0.2398, 0.3828]], "relaxed_in": "r²SCAN+rVV10", "before_relaxation": {"source": "a calculated one, made by putting other elements into a structure from the Materials Project or the Crystallography Open Database and relaxing it with the learned potential PET-OMat", "space_group": "I-42m", "cell": {"a": 6.215, "c": 11.607}, "sites": [["Zn", "4d", 0, 0.5, 0.25], ["Ge", "2a", 0, 0, 0], ["Te", "8i", 0.2425, 0.2425, 0.3828]]}}, "notes_on_the_results": {"notes": ["Through its 4 Te, Zn shares corners with 4 Zn (Zn–Te–Zn 109°) and 4 Ge. Through its 4 Te, Ge shares corners with 8 Zn.", "The relaxed crystal is itself among the listed phases, one built by analogy.", "No moments survive from a start with parallel spins.", "The band gap is indirect, from Γ to the zone-boundary point k = (0, 0, 1). The least direct gap lies at Γ. Here k is in the reciprocal axes of the conventional cell."]}, "run_times": {"relaxation_and_ground_state": ["r²SCAN+rVV10 single point, 4 runs (7 atoms): from 7 s (75 k-points) to 24 s (200 k-points) on 4 vCPUs (Intel Xeon), summing to 58 s.", "r²SCAN+rVV10 relaxation (7 atoms, 5×5×5 k-mesh, 6 steps): 10 s on 4 vCPUs (AMD EPYC 9R45).", "r²SCAN+rVV10 single point with band energies, 2 runs (7 atoms, 5×5×5 k-mesh): 14 s (bands at 10 k-points) and 26 s (bands at 70 k-points) on 4 vCPUs (Intel Xeon).", "r²SCAN+rVV10+SOC single point with band energies, 2 runs (7 atoms, 75 k-points): 18 s (bands at 9 k-points) and 43 s (with a search for the band edges over many further k-points) on 4 vCPUs (Intel Xeon).", "Together these used 11 vCPU-minutes."]}}